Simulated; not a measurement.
{"fragment": "F2", "formula": "F2", "face": "β-Mo₂N(001)", "about": "Part of a network of reactions for the thermal atomic layer deposition of Mo2N on itself. The slab was cut from the crystal at rev-vdW-DF2's lattice (a = 4.244, c = 7.987 Å), and is 10.3 Å thick, with its lowest 67% of atoms held and Mo and N outermost. In rev-vdW-DF2 it had the lowest surface energy of 12 endings with the film's own formula, of 8 low-index faces that aren't polar, each in its smallest cell. In rev-vdW-DF2's tests of this slab with Cl, CO and an adatom, a finer k-mesh than the energies' moved an energy of adsorption by up to 0.03 eV (1.3%), a wider cell (where the site was the same) by 0.01 eV (0.4%), and more held layers by 0.01 eV (0.6%), where the percentages are of those energies' mean size. In rev-vdW-DF2 3.5% of the bulk crystal's phonon modes are imaginary, down to 125i cm⁻¹, so it may distort, though this slab didn't. By that functional's static energies this ending would take up more N wherever the film is stable, so a lone fragment here binds to a face that would probably be partly covered. Vibrations are taken on a rigid slab, so by the reduced mass the stretch of a bond to one of its N, other than H's, can be a quarter or more too low. The film is taken to be this form of the crystal, though it may grow in another, or be amorphous.", "method": "Plane-wave PAW DFT. rev-vdW-DF2 made the structures and vibrations, from starts that learned potentials proposed, and r²SCAN+rVV10, optB88-vdW and RPBE are single points on those structures. optB88-vdW is close kin to rev-vdW-DF2, so their agreement shows little, and RPBE has no dispersion, so it binds large fragments too weakly. A star marks what is adsorbed. Each fragment is alone in its cell on a clean face, where a film that grows is crowded and rough. Energies are electronic, with no zero-point energy unless they say so. The slab is Mo72N36, with its lowest 72 atoms held, in a cell of 1.08 nm² by 27.5 Å, with a dipole correction. Its k-mesh is 2×2 shifted for structures and 3×3 shifted for energies, which are extrapolated from a Gaussian smearing of 0.2 eV. Each energy had a search for lower electronic states. rev-vdW-DF2's also tested for a magnet, and the other methods have spin only where it found one. Free molecules and solids were relaxed in rev-vdW-DF2 too, in cells and meshes of their own, and each method has one cutoff for them and the slab. Atoms count as bonded within 1.22 times the sum of their covalent radii plus 0.1 Å, and hollows of different stacking aren't told apart. Wavenumbers are with the slab held still, so by the reduced mass the stretch of a bond to one of its atoms is too low, by up to about half where that atom is much the lighter.", "search": "The learned potential PET-MAD relaxed 40 starts, which were made by docking it at random sites. Another learned potential relaxed 48 more starts. DFT relaxed 2 of the proposed structures.", "known_errors": ["Against 9 binding energies of H, O and small molecules on Ru, Rh and Ir, derived from measurements, the mean absolute error was 0.33 eV (29% of the mean size) in rev-vdW-DF2, 0.49 (43%) in r²SCAN+rVV10, 0.33 (29%) in optB88-vdW and 0.29 (25%) in RPBE. In rev-vdW-DF2, all of them were too strong. RPBE's error is mostly that of NH₃ and two alkanes, which it binds too weakly or not at all. In rev-vdW-DF2, 7 differences between them of over 0.2 eV (0.61 on average) were 25% off, and 100% had the right sign. So rev-vdW-DF2 missed our pass mark (0.2 eV and 25%, with differences under 50% off and 85% right in sign). Trends between faces are barely tested. No measured case had a halogen, a precursor or a large ligand, or was on Mo or a compound.", "A random 75 early fragments were searched again, about three times as hard and from another seed. In rev-vdW-DF2 that found a state over 0.1 eV lower (3% of a mean formation energy) in 6 of them, by at most 0.8 eV. The larger ones among them had had about 50 to 65 starts on PET-MAD, where later ones have 112."], "first_starts_that_became_something_else_on_PET-MAD": {"2 F*": 40}, "outcome": "No minimum was found in which it stays whole. In rev-vdW-DF2 the lowest of its starts relaxed to 2 F*.", "run_times": ["a search for a fragment's poses with the learned potential PET-MAD (110 atoms): 327 s on 16 vCPUs (Intel Xeon).", "relaxations with a learned potential, and not DFT (110 atoms): 8 s on one shared H100.", "rev-vdW-DF2 relaxation of a slab, 3 runs (108 to 110 atoms): 56 to 887 s each on 16 vCPUs (AMD EPYC, Intel Xeon).", "rev-vdW-DF2 single point on a slab, with a search for lower electronic states, 2 runs (108 atoms): 31 to 1,487 s each on 16 vCPUs (AMD EPYC, Intel Xeon).", "r²SCAN+rVV10 single point on a slab, with a search for lower electronic states (108 atoms): 227 s on 16 vCPUs (AMD EPYC).", "optB88-vdW single point on a slab, with a search for lower electronic states (108 atoms): 95 s on 16 vCPUs (Intel Xeon).", "RPBE single point on a slab, with a search for lower electronic states (108 atoms): 122 s on 16 vCPUs (Intel Xeon)."]}